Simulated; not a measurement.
{"film": "amorphous In–Si oxide (In:Si = 14:1)", "defect": "an oxygen vacancy", "series": "Oxygen vacancies in amorphous In–Si oxide (In:Si = 14:1), from site to site", "method": "Plane-wave PAW DFT in our DFT code, at the one k-point (¼, ¼, ¼) and at the film's own fixed lattice. r²SCAN found the structures, with the middle of a smooth cutoff at 330 eV in the searches and then at 540 eV. HSE06, DD-PBE0 and HISS are single points at those structures, at 510 eV. DD-PBE0 has 1/ε∞ = 0.252 of exact exchange, by the film's calculated ε∞, and HISS is a double range-separated hybrid. An even number of electrons was relaxed without spin, and then tested for a lower magnetic state in r²SCAN, but in the hybrids only at saddles with a narrow gap. \"HSE06, relaxed\" is no single point, but has each structure converged again in HSE06. At each charge DFT relaxed starting structures about the site, and for a full shell that stayed there a learned potential proposed more. The lowest form at the site was taken, which needn't be the lowest in the cell. Where hops were searched, it then settled, step by step, into any lower minimum that it reaches with its electrons kept, either over less than 0.2 eV or, if that minimum is no hop away, by a way no higher than its lowest hop. Values are for the settled form unless they say otherwise. A vacancy lies at that O site of the perfect film which is left over when all O are matched to those by the least movement, so it can move while trapped electrons stay on some of the same metals. An ionised one often settles at another site, and its main level then includes that move. Annealing, which wasn't done, would let an ionised one find lower sites and the glass close up further about it, and so raise its levels. Where no other start held two electrons, some moved metals or an O by 1 to 3 Å to make room for them, and how fast such a form arises is unknown. A formation energy has the Fermi level at the conduction edge, counts O from ½O₂ and H from ½H₂ at rest, and has Kumagai and Oba's correction for a charge's images. A level (q/q′) is the Fermi level at which those charges tie. Levels are counted from the same method's conduction edge in the perfect cell, with its atoms at rest, so a negative one is in the gap and a positive one in the band. That edge is at Γ, from a 2×2×2 mesh. Electrons that spread over more than a quarter of the atoms are the band's, and give no value. Atoms' shares and charges, lengths and harmonic wavenumbers are r²SCAN's. A free energy adds the ideal gas and three modes for each atom that comes or goes, and no other change in the film's vibrations or edges. To see whether the glass itself had relaxed, each full shell's form was undone, with any missing O put back in the best of up to 25 holes. A form one hop away wasn't, and may include such a gain. It's the end of one of the lowest few hops, and others may end lower. A metal counts as bonded to O and to H within 2.65 and 2.45 Å for In and 2.15 and 1.95 Å for Si. A bond to O is broken or made if it passes that by 0.15 Å on both sides. Coordinates are in Å from the O, the vacant site, the H or the middle of two H.", "film's_making": "The film is modelled by 6 cubic and periodic cells of 152 atoms, with no surface and no hydrogen of their own. They're fully oxidised (In at +3, Si at +4), so no cation dopes them, and they have no carriers. A learned potential cooled each from a melt, at 30 K/ps from 1,900 to 700 K, at no pressure. Its cations began mixed at random, and cells so small can't show whether they would separate. 1 more of this film's cells was dropped for beginning to crystallise. r²SCAN relaxed the cells to zero pressure, though a cube keeps a shear stress, mostly of 1 to 2 GPa, and aged them: it put a vacancy (neutral, and +2) or a proton at each O, or a hydride beside each metal atom, relaxed, undid that and relaxed again, and kept forms that were over 0.04 eV lower with no O–O or metal–metal bond. A wider search can still find lower ones. A sputtered or ALD film isn't made so, and its structure may differ.", "known_errors": "A random sample of defects was repeated, across some tens of amorphous oxides of In or Sn with various other cations. At the same structures, 34 r²SCAN levels differed in VASP by 0.03 eV, and 70 formation energies by 0.05 (root mean squares; 2 and 4% of the gap). From each method's conduction edge, 136 levels lay on average 0.53 eV higher in r²SCAN than in the RPA with G₀W₀'s edge, and 0.38 higher in HSE06 (20 and 14% of G₀W₀'s gap). DD-PBE0's and HISS's differed from the RPA's by 2 and 4% of it (root mean squares), though their gaps are 19 and 23% wider. None of those was a one-electron level, or that of a hydroxyl's own search. The following tests are of the same methods in amorphous In–Ga–Zn oxides, and not in this film. At 34 sites r²SCAN's search was repeated with twice the effort and another seed. Of their 60 forms, 49 kept their energy within 0.05 eV. Seven came out lower, by up to 0.4 eV (about 30% of r²SCAN's gap), and four higher, by up to 0.75. Forms in five compositions were relaxed again in cells eight times as large, in r²SCAN at the lower cutoff and with no new search. Some bare vacancies then gave their electrons to the band, and fell by 0.4 to 1.5 eV (30% of r²SCAN's gap or more), so the small cell can hold forms that a film wouldn't. They were all three neutral ones whose filled level lay within 0.3 eV of the conduction edge, three of 13 from there to 0.7, and seven of nine at +1 within 0.6, but none of 13 deeper forms. With electrons kept at the defect, 39 levels moved by 0.05 eV (root mean square; 4% of that gap), and 81 formation energies by 0.06, but 20 others, in which more than five atoms move over 0.5 Å, by 0.18 (15%). Where the ionised vacancy barely stays at its site, how far it settles depends on the search. ", "lab_check": "Nothing that this method gives for defects in this film has been checked against measurements. Against six measured amorphous oxides with Sn or Mg, HSE06's gaps were on average 31% too narrow, and HISS's and DD-PBE0's 12 and 15% off (root mean squares). What follows is of the same method in oxides of In, Ga and Zn alone. We found no measured thermodynamic level or formation energy of this defect in an amorphous film, so those and their trends with composition are unchecked. In crystalline ZnO, each method makes the vacancy deep, with no stable +1 charge, as is observed. Its filled level's depth there was 32% (1.0 eV) less than its absorption peak's energy in HSE06, which misses our bar of 0.8 eV, and 9 to 11% less in DD-PBE0 and HISS. With no bar set, 53 neutral vacancies' filled levels in amorphous InGaZnO₄ were compared with the mean optical depths of states in two sorts of transistor, which were put down to vacancies only by comparison with DFT. On average HSE06's were 17 and 31% too shallow, DD-PBE0's 36 and 13% too deep, and HISS's within 15%. HSE06's gap of amorphous InGaZnO₄ is 21% under measured ones, and DD-PBE0's and HISS's are 8 to 9% over.", "cell": {"atoms": "In56 Si4 O92", "side_Å": 12.58, "film's_density_g/cm³": 6.66}, "site": "cell 4, site 97 (In4), an O that was chosen at random, apart from its cell's others", "that_O_in_the_perfect_film": {"its_metals_(and_how_many_O_each_has)": "In at 2.07 Å (5 O), In at 2.09 Å (6 O), In at 2.20 Å (6 O), In at 2.46 Å (6 O)", "Bader_charge_e": -1.29, "electron's_potential_energy_over_the_mean_at_O_eV": 0.5, "atoms_within_3.5_Å_xyz": "O 0.00 0.00 0.00; In 0.29 -1.02 -1.78; In -0.13 1.89 0.88; In 1.00 -1.27 1.50; In -2.27 -0.90 0.28; O -2.20 1.23 0.86; O 1.60 -2.11 -0.38; O 0.64 0.58 2.55; O -1.87 -0.90 -1.78; O -0.98 -2.28 1.25; O 2.20 1.79 0.20; O 2.30 0.10 -2.17; In 1.50 2.25 -1.89; O 0.03 3.36 -0.79"}, "cell's_gap_eV": {"r²SCAN": 1.28, "HSE06": 2.23, "DD-PBE0": 2.94, "HISS": 3.17, "HSE06, relaxed": 2.29}, "calculated_static_permittivity_in_the_correction": 15.2, "charges": [{"charge": "+2", "starting_structures": "25", "film's_change": {"furthest_move": "In by 0.54 Å", "move_over_0.5_Å": "1 In and 1 O", "bonds_broken": "2 In–O", "bonds_made": "1 In–O"}, "atoms_within_3.5_Å_xyz": "In 0.36 -0.88 -1.90; In -0.14 2.02 0.84; O 0.59 0.49 2.08; O -1.64 -0.53 -1.51; O 1.48 -1.92 -0.39; In 1.14 -1.45 1.64; O -2.10 1.19 0.85; O 1.97 1.76 -0.09; In -2.45 -0.93 0.37; O -0.94 -2.14 1.25; O 2.32 -0.02 -2.33; O 0.27 1.25 -3.22; In 3.46 0.13 -0.37", "formation_energy_eV": {"r²SCAN": 1.63, "HSE06": 1.72, "DD-PBE0": 2.35, "HISS": 2.85, "HSE06, relaxed": 1.76}, "of_which_the_images'_correction_in_r²SCAN_eV": 0.39, "a_lower_form_one_hop_away": {"hop": "the vacancy moves", "barrier_in_r²SCAN_eV": 0.22, "formation_energy_eV": {"r²SCAN": 1.35, "HSE06": 1.34, "DD-PBE0": 1.97, "HISS": 2.38, "HSE06, relaxed": 1.41}}, "to_add_for_a_free_energy_eV": {"for its O, against 0.2 bar of O₂": {"100 °C": -0.39}}}, {"charge": "+1", "starting_structures": "1, of which 1 gave electrons to the conduction band", "no_form": "r²SCAN found none here, and the hybrids weren't tried."}, {"charge": "0", "starting_structures": "53, of which 50 gave electrons to the conduction band and 3 went to another place or bonding", "no_form": "r²SCAN found none here, and the hybrids weren't tried."}], "level_(+2/0)_from_the_conduction_edge_eV": "None was found: in r²SCAN no starting structure held further electrons at the defect while that stayed at its site, so there it's a shallow donor.", "note_on_the_runs": "A run of rough relaxations has up to four, with the time of all and the steps of the longest.", "run_times": ["rough r²SCAN relaxations of a search, in our DFT code, 25 runs (151 to 152 atoms): 68 to 2,637 s each on 4 vCPUs (AMD EPYC, Intel Xeon).", "relaxations with a learned potential, and not DFT (151 atoms): 7 s on one shared H100.", "r²SCAN relaxation and single point, in our DFT code, 2 runs (151 to 152 atoms): 357 to 409 s each on 8 vCPUs (Intel Xeon).", "single points in HSE06, DD-PBE0, HISS, with the search for lower states, in our DFT code, 2 runs (151 to 152 atoms): 36 to 42 s each on one H100.", "HSE06 relaxation and single point, in our DFT code, 2 runs (151 to 152 atoms): 23 to 24 s each on one H100.", "the molecule O₂ in each method, in our DFT code (2 atoms): 72 s on one H200.", "r²SCAN force constants by finite differences, in our DFT code (152 atoms): 629 s on 8 vCPUs (Intel Xeon).", "single points in r²SCAN, HSE06, DD-PBE0, HISS, with the search for lower states, in our DFT code (152 atoms): 101 s on one H100.", "single points in HSE06, with the search for lower states, in our DFT code (152 atoms): 33 s on one H100."]}